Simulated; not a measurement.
{"formula": "Sr3Mg2Cu2As4", "space_group": "P-3m1", "property": "point defect", "of": {"defect": "Fe on Mg's site"}, "method": {"name": "HSE06 supercell at one k-point, with the atoms held where r²SCAN left them after a search in PBEsol, and corrected for its size", "program": "VASP 6.6.1, with our DFT code for the band gap and the permittivities, our DFT code for the step to the valence-band top, and pydefect 0.10.1 for the correction", "known_error": "Twelve levels of V to Ni in five semiconductors, none an oxide or halide, lay 0.2 eV too near the valence band on average and up to 0.75. Any check of this hybrid's levels against measurement, here or in the notes, used r²SCAN's step from the supercell's highest filled level to the valence-band top. None was repeated with the hybrid's own step, which is used here. That step is calculated in our DFT code, and is taken to be the same in VASP."}, "notes": ["Charges from +2 to −2 were calculated, in a supercell of 77 atoms whose images lie 11.4 Å apart. There, at one mean-value k-point, away from Γ, VASP relaxed 25 defect structures with PBEsol, and then, with r²SCAN, the best at each charge that the defect held. A relaxation stops, often at its first step in the second functional, once it is predicted to gain under 4 meV more in the first or 8 meV in the second, and that gain is counted. One that runs out of steps may have up to 50 meV left. The size correction (after Kumagai and Oba) uses a static permittivity of 15.8 to 16.1 by axis.", "Where Fe has a partly filled d or f shell, its levels are less sure, since its structures and spins come from semilocal functionals, and a hybrid too can misplace such a shell.", "An electron that might trap itself beside it wasn't sought. Only the nearest neighbours are listed, so longer bonds may be left out."], "structure": {"cell": {"a": 4.317, "c": 15.979}, "sites": [["Sr", "1a", 0, 0, 0], ["Sr", "2c", 0, 0, 0.265], ["Mg", "2d", "1/3", "2/3", 0.4405], ["Cu", "2d", "1/3", "2/3", 0.867], ["As", "2d", "1/3", "2/3", 0.1325], ["As", "2d", "1/3", "2/3", 0.6113]], "relaxed_in": "r²SCAN", "starting_structure": "a calculated one from the Alexandria database"}, "values": {"host_band_gap_eV": 1.0, "stable_charges": [0, -1], "transition_levels": [{"charges": "0/-1", "above_valence_band_eV": 0.7, "below_conduction_band_eV": 0.29}]}, "ground_state": {"method": "r²SCAN", "program": "our DFT code", "energy_above_hull_meV_per_atom": 7, "magnetic_order": "none"}, "notes_on_the_results": {"notes": ["VASP then ran HSE06 on four of the defect's structures and on the perfect cell, with the atoms held. Those are the states that were stable in r²SCAN or might become so, with any other spin that lay lowest in PBEsol but that neither of the two could hold, and the hybrid hasn't tested any other charge. The valence-band top is the perfect cell's highest level, moved by HSE06's own step from its k-point to the true top, and the gap of 1.0 eV is HSE06's by our DFT code. The step from the perfect cell's highest filled level to the valence-band top is 0.43 eV, by two HSE06 runs in our DFT code on r²SCAN's structures: the perfect supercell at its one k-point, and the crystal's own cell on a k-mesh. Having only one k-point shifts that level, usually downwards through the exact exchange, and counting the step from it cancels that error.", "As the Fermi level rises through the gap, the defect's charge goes from 0 to −1. (0/−1) lies 0.70 eV above the valence-band top and 0.29 eV below the conduction-band bottom. No positive state was found to be stable in the gap.", "Counting from the valence-band top, the study from r²SCAN's energies, in the same gap, has (0/−1) at 0.55 eV.", "At a charge of 0, with four unpaired electrons and 97% of the atoms' spin on one Fe, it has 4 As at 2.56 to 2.65 Å and 3 Mg at 3.04 to 3.11 Å, where Mg had 4 As at 2.63 to 2.73 Å and 3 Mg at 3.14 Å. At a charge of −1, with three unpaired electrons and 99% of the atoms' spin on one Fe, it has 4 As at 2.59 to 2.75 Å and 3 Mg at 3.00 Å, where Mg had 4 As at 2.63 to 2.73 Å and 3 Mg at 3.14 Å.", "In HSE06 some of the charge is in a band at a charge of +2, so that state is left out.", "At least one of VASP's SCFs in the hybrid diverged. Our script discards such an SCF and tries again, with gentler mixing or else by direct minimisation (ALGO = All), which the inputs here may not show. A retry can fail too, or end in an electronic state that isn't the lowest.", "The remaining notes are on the crystal's structure and ground state.", "At its size, the gap in r²SCAN is typically 20 to 40% too narrow, by our tests, and can be under half the real one."]}, "run_times": {"this_property": ["Our DFT code, r²SCAN single point (11 atoms, 54 k-points): 9 s on 4 vCPUs (AMD EPYC).", "Our DFT code, HSE06 single point with band energies, 2 runs (11 atoms, 98 k-points, bands at 1 k-point): 71 to 73 s each on 16 vCPUs (AMD EPYC).", "Our DFT code, r²SCAN single point with band energies (11 atoms, 98 k-points, bands at 4 k-points): 9 s on 4 vCPUs (AMD EPYC).", "Our DFT code, r²SCAN DFPT Γ-point phonons, permittivity and Born charges with their ground state (11 atoms, 98 k-points, 242-point k-mesh for the density and further k-points of its own for the field's response): 2.4 min on 16 vCPUs (AMD EPYC).", "pydefect, finite-size charge corrections, 28 runs: 2 to 3 s each on 4 vCPUs (AMD EPYC), summing to 69 s.", "Our DFT code, HSE06 single point of the perfect supercell for the step to the valence-band top (77 atoms, 1 k-point): 96 s on 16 vCPUs (Intel Xeon).", "Our DFT code, HSE06 single point with band edges for the step to the valence-band top (11 atoms, 98 k-points): 85 s on 16 vCPUs (Intel Xeon).", "Its runs, timed or not, include those on the perfect crystal, and the semilocal search for the defect's structures."]}}